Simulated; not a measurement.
{"formula": "CrNbS4", "space_group": "P2/m", "property": "magnetocrystalline anisotropy and orbital moments", "method": {"name": "r²SCAN with spin–orbit coupling, in the projected form, by second variation, summed by tetrahedra", "program": "dft", "known_error": "On 20 ferromagnetic metals in our tests, given their measured structures and orders, it had the measured easy direction for 16 and the anisotropy constant within a factor of two for 10, but another order can reverse its sign. r²SCAN has no unique form for spins that can tilt. On 60 random magnets with small cells, in the DFT code but with smearing, older PAW data and coarser k-meshes, the spin–orbit part in its multicollinear form, which we trust less, differed from the projected form's by a median of 21%, and had the other sign for 6. In the projected form, second variation came within 10% of self-consistent runs for 56 of the 58 of those that had both."}, "notes": ["These values belong to the calculated collinear order, which may well not be the real one, and another order would have others.", "The anisotropy is for 0 K, and includes the dipolar energy. We haven't tested the orbital moments against measurements.", "The remaining notes are on the crystal's structure and ground state.", "r²SCAN+rVV10 can give a metal moments that are too large, or that the real one lacks, and can choose the wrong order."], "caution": "The crystal's structure or ground state is in some doubt; see the notes after the results.", "structure": {"cell": {"a": 5.793, "b": 3.43, "c": 6.242, "beta": 107.99}, "sites": [["Cr", "1a", 0, 0, 0], ["Nb", "1e", 0.5, 0.5, 0], ["S", "2m", 0.2465, 0, 0.7543], ["S", "2n", 0.2368, 0.5, 0.2369]], "relaxed_in": "r²SCAN+rVV10", "starting_structure": "a calculated one from the Alexandria database"}, "values": {"anisotropy_constant_MJ_per_m3": 0.048, "anisotropy_energy_meV_per_magnetic_atom": 0.035, "easy_axis": "[0.04 0 1]", "hard_axis": "[1 0 0.26]", "direction_is_clear_of_the_k_point_error": true, "orbital_moments_μB": {"spins along [0.04 0 1]": {"Cr": -0.018}, "spins along b": {"Cr": -0.013}}}, "ground_state": {"method": "r²SCAN+rVV10", "program": "dft", "energy_above_hull_meV_per_atom": 53, "magnetic_order": "antiferromagnetic"}, "notes_on_the_results": {"notes": ["In the calculated order, spins are parallel out to 3.43 Å, and opposed in all of the Cr–Cr pairs at 5.79 Å and in all at 6.24 Å. The real crystal's pattern can be another.", "Spin–orbit coupling is added to the collinear state by second variation. In r²SCAN the spin moments within atomic spheres are Cr ±2.58 μB.", "The easiest direction is [0.04 0 1]. Spins along b cost 0.0353 meV per magnetic atom more, and along [1 0 0.26], the hardest, 0.0467. The barrier between the first two is K = 0.048 MJ/m³, to within about 0.003 from the k-points and how they are summed.", "In meV per magnetic atom, the energy along b less that along [0.04 0 1] is made of +0.073 from spin–orbit coupling in second variation with smearing, −0.002 from removing the smearing and −0.036 from the dipolar fields between the atoms (without a sample's shape). Half the change in each element's spin–orbit energy is Cr +0.059, Nb −0.001, S +0.014. That splits what two elements cause together equally between them, and would add up to the first part if second order were exact.", "Orbital moments are means over a site's atoms, projected on orthogonalised (Löwdin) atomic orbitals, in second variation, and positive where parallel to the atom's spin.", "The dipolar part is summed over the spin density of the run without spin–orbit coupling. It leaves out each atom's field on itself, taking an atom to be all the points that lie nearest to it. With touching spheres as the atoms, it would be −0.035 meV per magnetic atom, in place of −0.036.", "In its projected form, r²SCAN sees the spin density only along the direction that is being tested, so a tilt of the spins away from that direction has no exchange field.", "The finest k-mesh has 1,440 points. The directions' energies are summed on it by tetrahedra, which have no smearing but converge more slowly with the k-mesh. The density, the spin and orbital moments and the elements' shares have a Gaussian smearing of 0.1 eV. The PAW data and the cutoff, of 528 eV, are the defaults of the DFT code.", "The remaining notes are on the crystal's structure and ground state.", "The ground state's bands, in r²SCAN+rVV10, touch or overlap only slightly, and that functional can close a real gap."]}, "run_times": {"this_property": ["r²SCAN single point (12 atoms, 180 k-points, spin-polarised): 38 s on 8 vCPUs (Intel Xeon).", "NumPy and SciPy, dipolar sum over the spin density: 9 s on 8 vCPUs (Intel Xeon).", "r²SCAN single point with force-theorem magnetic anisotropy, continued from the converged state (12 atoms, 180 k-points, 1,440-point k-mesh for the non-self-consistent bands, spin-polarised): 4.8 min on 8 vCPUs (Intel Xeon).", "Together these used 45 vCPU-minutes."]}}